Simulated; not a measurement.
{"formula": "Sr2CaAs2", "space_group": "P-3m1", "property": "relaxed structure and formation energy", "method": {"name": "r²SCAN+rVV10", "program": "dft"}, "notes": ["A learned potential took the relaxation's first steps, and DFT finished it. No distortion of lower symmetry was looked for, except any that an order of spins or orbitals brings, so the crystal may be unstable against one.", "The hull is built from a list of measured and predicted phases of these elements, in the same method. Most of those were relaxed by a learned potential and then loosely by DFT, which in a few left the potential's cell as it was.", "The formation energy is relative to fcc Sr (ferromagnetic in r²SCAN+rVV10, unlike the real metal; the moments lower that metal by about 8 meV per Sr atom), fcc Ca and grey As."], "caution": "Some of these results are doubtful; see the notes after them.", "values": {"formation_energy_eV_per_atom": -1.298, "energy_above_hull_meV_per_atom": 80, "cohesive_energy_eV_per_atom": 3.74, "band_gap_eV": 0.8, "gap_is_direct": false, "least_direct_gap_eV": 1.11, "density_g_per_cm3": 3.96, "volume_Å3_per_atom": 30.6, "magnetic_order": "none", "dimensions_of_bonding": 3, "is_polar": false, "nearest_neighbours_Å": {"Sr–As": 3.05, "Ca–As": 3.28}, "neighbours": {"Sr": "5 As (3 at 3.05, 1 at 3.23 and 1 at 3.44 Å) [distorted SrAs₅ trigonal bipyramid]", "Ca": "6 As at 3.28 Å", "As": "5 Sr (3 at 3.05, 1 at 3.23 and 1 at 3.44 Å) and 3 Ca at 3.28 Å"}, "shortest_distances_of_other_pairs_Å": {"Sr–Ca": 3.61, "Sr–Sr": 3.92}, "lowest_mixture_of_other_formulas": [{"formula": "Sr3As2", "space_group": "Pnma", "share_of_atoms": 0.5, "formation_energy_eV_per_atom": -1.357, "structure_is_by_analogy": true}, {"formula": "SrCa2As2", "space_group": "P-3m1", "share_of_atoms": 0.5, "formation_energy_eV_per_atom": -1.4, "structure_is_by_analogy": true}], "energy_above_that_mixture_meV_per_atom": 80}, "structure": {"cell": {"a": 5.145, "c": 6.673}, "sites": [["Sr", "2d", "1/3", "2/3", 0.3082], ["Ca", "1a", 0, 0, 0], ["As", "2d", "1/3", "2/3", 0.792]], "relaxed_in": "r²SCAN+rVV10", "before_relaxation": {"source": "a guess, made by putting other elements into another crystal's structure, and relaxing or resizing it with learned potentials", "space_group": "P-3m1", "cell": {"a": 5.144, "c": 6.791}, "sites": [["Sr", "2d", "1/3", "2/3", 0.3098], ["Ca", "1a", 0, 0, 0], ["As", "2d", "1/3", "2/3", 0.7904]]}}, "notes_on_the_results": {"notes": ["Through its 5 As, Sr shares faces with 3 Ca, edges with 6 Sr, and corners with 8 Sr (Sr–As–Sr 115 to 180°) and 6 Ca. Through its 6 As, Ca shares faces with 6 Sr, edges with 6 Ca, and corners with 12 Sr.", "Another structure of this formula, one from Alexandria in space group Ibam, lies 24 meV per atom below the crystal. That structure has a formation energy of −1.322 eV per atom and 31.7 Å³ per atom, and is listed with 10 atoms in its primitive cell. On its own mesh of k-points, that structure's gap is 1.5 eV in r²SCAN+rVV10.", "The relaxed crystal is itself among the listed phases, one built by analogy with a form of CaMg₂As₂.", "No moments survive from a start with parallel spins.", "The band gap is indirect, from Γ to K. The least direct gap lies at Γ.", "At its size, the gap in r²SCAN+rVV10 is typically 20 to 40% too narrow, by our tests, and can be under half the real one."], "on_the_method": {"known_error": "On compounds with a large volume per atom in our tests, it missed measured formation enthalpies by 0.06 eV per atom and volumes by 1.7% on average. Its competing phases and elements may have used any of our builds. Put on one zero, their energies agreed within 0.13 meV per atom in nine of ten, but about one magnetic run in fifty ended in another state."}}, "run_times": {"relaxation_and_ground_state": ["The learned potential PET-MAD, first guess at the structure, which DFT may not use (5 atoms): 15 s on 4 vCPUs (AMD EPYC).", "r²SCAN+rVV10 single point, 2 runs (5 atoms): 8 s (72 k-points, spin-polarised) and 9 s (288 k-points) on 4 vCPUs (AMD EPYC).", "r²SCAN+rVV10 relaxation (5 atoms, 144 k-points, 6 steps): 11 s on 4 vCPUs (AMD EPYC).", "r²SCAN+rVV10 single point with band energies, 2 runs (5 atoms, 144 k-points): 6 s (bands at 8 k-points) and 13 s (bands at 99 k-points) on 4 vCPUs (AMD EPYC).", "Together these used 4.1 vCPU-minutes."]}}